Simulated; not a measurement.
{"formula": "La3ZnSn3", "space_group": "C2/m", "property": "electric field gradients and quadrupole couplings", "method": {"name": "r²SCAN", "program": "dft", "known_error": "In our tests on 74 crystals, none a known magnet or with a U, 83 quadrupole couplings lay typically 10% from the measured ones, but small ones can be far off, and in four salts with nearly degenerate d orbitals Fe's Mössbauer splittings were mostly 1.6 to 3 times too large."}, "notes": ["The gradients are for atoms at rest. Vzz is the tensor's principal value of largest size. A coupling is the size of eQVzz/h, for the isotope's tabulated quadrupole moment Q (Stone, IAEA, INDC(NDS)-0833, 2021). A site's number counts its element's sites in the structure's order.", "Spin–orbit coupling is left out, which can move the gradients at and beside Sn. In our tests it moved some heavy elements' by next to nothing, and Bi's in Bi₂Se₃ by over half.", "The gradients are those of the magnetic state, whose order, uneven filling of the orbitals or slight distortion can give a site a gradient or an asymmetry that the structure's symmetry forbids. Where it makes a site's atoms differ, the largest is given. An NQR line leaves out the hyperfine field of that order, which would split it."], "caution": "Some of these results are doubtful; see the notes after them.", "values": {"sites": {"La1": {"Vzz_1e21_V_per_m2": -4.36, "asymmetry": 0.82, "Vzz_axis": "along b", "isotope": "139La", "quadrupole_coupling_size_MHz": 21.7, "highest_NQR_line_MHz": 4.32}, "La2": {"Vzz_1e21_V_per_m2": -2.93, "asymmetry": 0.71, "Vzz_axis": "at 87° to its shortest bond (to Sn)", "isotope": "139La", "quadrupole_coupling_size_MHz": 14.6, "highest_NQR_line_MHz": 2.96}, "La3": {"Vzz_1e21_V_per_m2": -2.24, "asymmetry": 0.78, "Vzz_axis": "at 14° to its shortest bond (to Sn)", "isotope": "139La", "quadrupole_coupling_size_MHz": 11.1, "highest_NQR_line_MHz": 2.23}, "Zn": {"Vzz_1e21_V_per_m2": 1.22, "asymmetry": 0.76, "isotope": "67Zn", "quadrupole_coupling_size_MHz": 3.61, "highest_NQR_line_MHz": 0.992}, "Sn1": {"Vzz_1e21_V_per_m2": -8.77, "asymmetry": 0.84}, "Sn2": {"Vzz_1e21_V_per_m2": -15.6, "asymmetry": 0.13}, "Sn3": {"Vzz_1e21_V_per_m2": -13.1, "asymmetry": 0.94}}}, "structure": {"cell": {"a": 11.995, "b": 4.675, "c": 15.487, "beta": 108.88}, "sites": [["La", "4i", 0.0254, 0, 0.3851], ["La", "4i", 0.0998, 0, 0.9191], ["La", "4i", 0.2411, 0, 0.2303], ["Zn", "4i", 0.2751, 0, 0.6101], ["Sn", "4i", 0.3475, 0, 0.4519], ["Sn", "4i", 0.3772, 0, 0.9239], ["Sn", "4i", 0.4741, 0, 0.7662]], "relaxed_in": "r²SCAN", "starting_structure": "a calculated one from the Alexandria database"}, "ground_state": {"method": "r²SCAN", "program": "dft", "energy_above_hull_meV_per_atom": 48, "magnetic_order": "ferromagnetic", "kind_of_order_is_decided_in_this_method": false}, "notes_on_the_results": {"notes": ["At Zn, Sn1, Sn2 and Sn3, a coarser mesh of k-points may change the gradient by up to a quarter, or by 0.04 × 10²¹ V/m² where it is small.", "Where the asymmetry is near 1, Vzz's sign and axis say little.", "The remaining notes are on the crystal's structure and ground state.", "The magnetic order is undecided, since a rougher run with opposed spins, which are slight within the atomic spheres, ended near or below parallel spins and wasn't followed up. DFT often gives a metal weak moments that the real one lacks, so this one's may not be real."]}, "run_times": {"this_property": ["r²SCAN single point with electric field gradients, 2 runs (14 atoms, spin-polarised): 2.2 min (288 k-points) and 4.2 min (540 k-points) on 16 vCPUs (AMD EPYC)."]}}